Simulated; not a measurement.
{"formula": "ZnZrCl6", "space_group": "P-31c", "property": "relaxed structure and formation energy", "method": {"name": "r²SCAN+rVV10", "program": "dft", "known_error": "On layered crystals in our tests, it missed measured formation enthalpies by 0.08 eV per atom and volumes by 1.9% on average. Its competing phases and elements may have used any of our builds. Put on one zero, their energies agreed within 0.13 meV per atom in nine of ten, but about one magnetic run in fifty ended in another state."}, "notes": ["The hull is built from a list of measured and predicted phases of these elements, in the same method. Most of those were relaxed by a learned potential and then loosely by DFT, which in a few left the potential's cell as it was.", "In our tests the cohesive energies of 22 transition metals missed by 0.4 eV per atom on average, and a compound carries its elements' errors in proportion.", "Through its 6 Cl, Zn shares edges with 3 Zr. Through its 6 Cl, Zr shares edges with 3 Zn.", "Our list of phases has no other structure of this formula, so none was compared.", "The gap of a halide in r²SCAN+rVV10 is typically 25 to 35% too narrow, by our tests."], "values": {"formation_energy_eV_per_atom": -1.876, "energy_above_hull_meV_per_atom": 8, "cohesive_energy_eV_per_atom": 3.82, "band_gap_eV": 3.67, "gap_is_direct": false, "least_direct_gap_eV": 3.71, "density_g_per_cm3": 3.09, "volume_Å3_per_atom": 24.81, "magnetic_order": "none", "dimensions_of_bonding": 2, "is_polar": false, "nearest_neighbours_Å": {"Zn–Cl": 2.46, "Zr–Cl": 2.48}, "neighbours": {"Zn": "6 Cl at 2.46 Å [ZnCl₆ octahedron, angles 86 to 93°]", "Zr": "6 Cl at 2.48 Å [ZrCl₆ octahedron, angles 86 to 93°]", "Cl": "1 Zn at 2.46 Å and 1 Zr at 2.48 Å (Zn–Cl–Zr 94°)"}, "shortest_distances_of_other_pairs_Å": {"Zn–Zr": 3.61}, "lowest_mixture_of_other_formulas": [{"formula": "ZrCl4", "space_group": "P2/c", "share_of_atoms": 0.625, "formation_energy_eV_per_atom": -2.161, "structure_is_from": "the Materials Project"}, {"formula": "ZnCl2", "space_group": "P4_2/nmc", "share_of_atoms": 0.375, "formation_energy_eV_per_atom": -1.424, "structure_is_from": "the Materials Project"}], "energy_above_that_mixture_meV_per_atom": 8}, "structure": {"cell": {"a": 6.249, "c": 11.737}, "sites": [["Zn", "2a", 0, 0, 0.25], ["Zr", "2c", "1/3", "2/3", 0.25], ["Cl", "12i", 0.019, 0.3312, 0.1297]], "relaxed_in": "r²SCAN+rVV10", "before_relaxation": {"source": "a calculated one, made by putting other elements into a structure from the Materials Project or the Crystallography Open Database and relaxing it with the learned potential PET-OMat", "space_group": "P-31c", "cell": {"a": 6.441, "c": 13.514}, "sites": [["Zn", "2a", 0, 0, 0.25], ["Zr", "2c", "1/3", "2/3", 0.25], ["Cl", "12i", 0.0361, 0.334, 0.1441]]}}, "notes_on_the_results": {"notes": ["DFT reaches this structure both by itself and after a learned potential has taken the relaxation's first steps. No distortion of lower symmetry was looked for, except any that an order of spins or orbitals brings, so the crystal may be unstable against one.", "The strongest bonds, judged by their lengths, form layers, and the shortest contact between those is Cl–Cl at 3.65 Å.", "The formation energy is relative to hcp Zn, ω-Zr (lower in r²SCAN+rVV10 than its usual form) and Cl₂ molecules.", "No moments survive from a start with parallel spins.", "The band gap is indirect, from a point near k = (0.66, −0.32, 0.14) to Γ. The least direct gap lies at Γ. Here k is in the reciprocal axes of the conventional cell."]}, "run_times": {"relaxation_and_ground_state": ["The learned potential PET-MAD, first guess at the structure, which DFT may not use (16 atoms): 14 s on 4 vCPUs (AMD EPYC).", "r²SCAN+rVV10 single point, 2 runs (16 atoms, 32 k-points, spin-polarised): 13 to 27 s each on 4 vCPUs (Intel Xeon).", "r²SCAN+rVV10 relaxation, 2 runs (16 atoms, 32 k-points): 6 s (2 steps) and 22 s (7 steps) on 4 vCPUs (Intel Xeon 6975P-C).", "r²SCAN+rVV10 relaxation, 2 runs (16 atoms): 10 s (144 k-points, 2 steps) and 16 s (18 k-points, 7 steps) on 16 vCPUs (AMD EPYC).", "r²SCAN+rVV10 single point with band energies, 2 runs (16 atoms, 32 k-points): 10 s (bands at 23 k-points) and 22 s (bands at 39 k-points) on 4 vCPUs (Intel Xeon).", "Together these used 15 vCPU-minutes."]}}